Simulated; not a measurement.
{"material": "amorphous SiO₂/largely crystalline HfO₂ with an oxide layer of 75% Th and 25% Ba", "family": "dipole layers between amorphous silica and largely crystalline hafnia", "design": {"dopant": "Th", "codopant": "Ba", "share": 25}, "added_cations_1e14_per_cm2": {"Ba": 1.81, "Th": 5.44}, "method": "Learned potentials made this structure. NEP89 quenched the two films, and PET-MAD relaxed them, and then, with every mass set to 25 u, melted the middle of the stack at 5000 K, held it at 3200 K for 4.5 ps, cooled it to 1400 K in 9 ps and then to 100 K, and relaxed it. r²SCAN at 500 eV (PAW, Γ point, dipole correction) then relaxed it for up to 12 steps, towards 0.12 eV/Å. Atoms tagged 0 stayed where the potentials put them, and those tagged 2 moved as one body. The undoped stacks' and crystalline oxides' values were calculated beforehand in the DFT code, with the same PAW files. A threshold shift is the vacuum step of a blank, which is the same stack with a layer of HfO₂, less this stack's.", "check_against_measurements": "This method missed its check: for six elements, differences between mean shifts were 0.32 V off, where 0.25 was allowed and predicting no change gives 0.44. That supports a large change's direction, and not its size. The other quantities are unchecked. No measured shift was compared for Ba. No measured shift was compared for Th.", "limits": "There is no silicon channel, gate metal or fixed charge, and the layer was put at the interface by hand. The potentials have no explicit long-range electrostatics. PET-MAD's energies favour large dipoles more than r²SCAN's do, so it probably exaggerates differences between layers. The slab's free faces can set its gap. The melt's height is fixed by an assumed volume for each oxide, which the added thickness mostly repeats.", "note": "This is one small glass. Its step scatters from glass to glass by 0.6 to 1.2 V, depending on the layer, so only the mean of many is a prediction. A state's shares are as the DFT code divides it among the atoms, and another division would give other shares.", "zero_of_the_shifts": "The blank only adds HfO₂ to HfO₂, which should shift nothing, yet its vacuum step lies 0.26 ± 0.05 V from that of the stack with no layer, for an unknown cause. So the zero of these shifts is unsure by about that much, and those from the blank were mostly more negative than the measured ones.", "threshold_shift_of_all_cells_V": {"mean": -0.793, "standard_error": 0.072, "cells": 128, "mean_from_the_stack_with_no_layer": -0.529}, "r2SCAN": {"vacuum_step_hafnia_less_silica_eV": -0.648, "slab_gap_eV": 4.339, "highest_filled_state_shares": {"Si": 0.01, "O": 0.91, "Hf": 0.01, "Th": 0.06, "Ba": 0.0}, "lowest_empty_state_shares": {"Si": 0.06, "O": 0.48, "Hf": 0.07, "Th": 0.38, "Ba": 0.01}, "threshold_shift_V": -0.771, "largest_force_left_eV_per_angstrom": 0.116, "dopants": {"Ba": {"effective_coordination_number": 4.92, "oxygen_bond_angstrom": 2.654, "share_of_its_oxygens_on_Si": 0.73, "share_of_its_oxygens_on_Hf": 0.09}, "Th": {"effective_coordination_number": 5.86, "oxygen_bond_angstrom": 2.333, "share_of_its_oxygens_on_Si": 0.19, "share_of_its_oxygens_on_Hf": 0.69}}, "Si_O_Si_bridges": 43, "oxygens_on_one_Si": 10, "O_O_bonds": 0}, "structure_from_the_learned_potentials": {"cell_angstrom": [10.5, 10.5, 30.0], "elements": "Si O O Si Si Si Si O O Si Si O Si O O O O O O Si O O Si O O O O Si O Si O Si O O O O O O Si O O O Si O Si O Si Si O Si O Si Si O O Si O O O O O O O Si O Si O O O O O O O O O Hf Hf Hf O O O Hf O Hf O Hf O Hf Hf Hf O O O Hf O O Hf Hf O O Hf Hf O O O Hf O O Hf O O Hf O O O O O Hf Hf O O Hf O O Hf O O Hf Hf O O O O O O O O O O O Hf O O O O Th Th O O Th Ba O Th O O O O O Th O O Th O O Ba O", "tags": "0001100000110101011101100110010111110111010011111000110111100100101010101212122222122221221121121121212111221112112121221122122221112112112111221111111111111111111111", "positions_angstrom": [[0.76, 0.581, 6.073], [4.452, 4.374, 8.239], [8.65, 3.185, 6.962], [2.311, 8.602, 13.295], [9.697, 4.906, 10.734], [4.683, 7.5, 6.772], [5.706, 1.906, 6.165], [0.191, 9.733, 6.78], [2.17, 0.05, 5.42], [8.631, 1.666, 6.373], [6.005, 8.506, 10.064], [4.567, 7.782, 10.532], [9.533, 9.768, 7.922], [8.573, 3.689, 15.863], [4.379, 6.017, 6.159], [3.11, 9.703, 12.319], [1.183, 1.844, 6.998], [1.556, 0.764, 11.008], [3.963, 3.476, 10.593], [8.934, 1.3, 12.879], [5.341, 3.475, 5.901], [5.765, 9.863, 9.191], [7.437, 3.996, 12.686], [3.704, 10.429, 7.675], [3.813, 7.754, 8.128], [5.9, 9.164, 13.959], [10.181, 6.528, 10.664], [9.352, 4.511, 7.566], [2.787, 3.875, 6.262], [4.334, 3.277, 12.157], [4.206, 8.718, 5.782], [7.038, 4.192, 15.669], [10.308, 10.129, 9.276], [8.176, 4.879, 11.512], [0.244, 4.145, 11.62], [7.579, 0.382, 12.978], [7.197, 1.58, 5.622], [6.736, 8.808, 11.479], [3.304, 4.235, 9.376], [5.982, 2.94, 15.568], [8.646, 0.603, 7.615], [5.985, 3.431, 12.201], [1.56, 3.396, 7.209], [2.054, 3.38, 8.755], [3.297, 7.322, 9.583], [3.735, 1.751, 12.485], [0.754, 7.658, 11.074], [3.098, 0.623, 11.477], [1.88, 8.029, 9.936], [7.62, 7.162, 7.921], [9.89, 1.242, 5.38], [4.726, 0.668, 8.705], [7.151, 9.305, 12.966], [3.665, 4.401, 13.04], [8.622, 8.436, 7.918], [0.131, 0.028, 10.787], [6.924, 7.287, 9.415], [3.967, 0.864, 10.109], [3.304, 7.905, 14.335], [9.582, 4.357, 9.162], [0.354, 4.46, 6.93], [0.054, 9.064, 11.506], [4.675, 0.869, 5.446], [4.265, 4.461, 6.614], [9.518, 1.014, 11.396], [3.661, 10.243, 6.05], [2.947, 5.759, 9.805], [8.454, 5.859, 7.337], [1.66, 7.332, 12.419], [5.608, 1.663, 7.782], [8.446, 2.809, 13.08], [6.298, 7.531, 7.034], [2.276, 6.978, 18.683], [6.629, 1.631, 24.618], [7.697, 5.052, 20.564], [5.191, 1.63, 23.092], [6.244, 1.562, 19.434], [10.447, 5.125, 23.088], [6.303, 10.379, 22.805], [9.074, 5.124, 24.556], [3.778, 6.885, 22.613], [10.441, 1.629, 23.089], [2.392, 8.618, 20.617], [5.189, 8.631, 23.098], [3.776, 10.383, 22.61], [7.776, 10.378, 24.19], [9.036, 3.37, 22.605], [3.505, 6.902, 20.448], [7.779, 6.877, 24.19], [7.78, 3.374, 24.188], [2.437, 1.732, 20.76], [10.186, 8.779, 16.495], [3.818, 8.635, 24.57], [1.209, 5.107, 18.73], [5.507, 8.723, 17.03], [9.029, 6.88, 22.606], [3.41, 10.384, 20.496], [5.946, 8.622, 19.028], [1.377, 8.63, 24.617], [10.195, 5.075, 20.982], [2.526, 6.88, 24.195], [8.913, 3.413, 20.47], [6.312, 3.378, 22.797], [10.268, 1.694, 20.948], [9.853, 0.355, 18.829], [3.645, 3.42, 20.45], [1.063, 3.377, 22.797], [6.635, 5.126, 24.618], [1.049, 1.75, 19.244], [2.336, 9.076, 16.775], [5.041, 3.379, 18.885], [2.528, 3.377, 24.191], [7.611, 3.202, 18.836], [9.818, 8.627, 20.757], [1.056, 6.879, 22.804], [2.411, 3.237, 18.676], [1.054, 10.38, 22.804], [9.0, 6.69, 20.432], [2.524, 10.381, 24.194], [9.07, 8.63, 24.561], [0.665, 1.554, 17.065], [9.607, 9.461, 14.794], [3.819, 1.63, 24.566], [3.785, 3.376, 22.609], [6.334, 5.137, 19.053], [6.304, 6.88, 22.807], [1.383, 5.127, 24.617], [10.44, 8.63, 23.09], [5.196, 5.127, 23.094], [3.99, 1.09, 16.339], [7.718, 1.701, 20.824], [10.195, 6.544, 18.813], [9.026, 10.38, 22.603], [4.969, 5.124, 20.881], [4.962, 8.495, 20.864], [6.63, 8.629, 24.62], [4.928, 1.717, 20.994], [7.268, 9.979, 19.66], [1.377, 1.633, 24.619], [2.046, 0.052, 18.935], [8.91, 0.026, 20.559], [10.257, 3.422, 18.853], [3.823, 5.128, 24.562], [9.07, 1.624, 24.563], [7.126, 4.86, 14.081], [3.571, 7.234, 16.666], [5.923, 0.128, 15.778], [8.223, 0.081, 15.733], [6.796, 1.093, 17.564], [1.966, 0.61, 15.624], [5.151, 6.526, 13.196], [2.326, 2.725, 15.129], [8.9, 1.945, 17.1], [4.824, 6.71, 18.793], [8.393, 8.446, 13.577], [4.821, 10.46, 19.089], [10.016, 0.905, 14.029], [7.359, 7.14, 19.273], [3.837, 3.543, 16.513], [2.018, 5.188, 16.904], [2.416, 5.121, 20.415], [0.748, 8.726, 18.493], [6.631, 5.087, 16.99], [1.133, 9.372, 14.092], [1.192, 4.619, 13.811], [4.361, 5.505, 15.59]]}, "structure_after_r2SCAN": {"cell_angstrom": [10.5, 10.5, 30.0], "elements": "Si O O Si Si Si Si O O Si Si O Si O O O O O O Si O O Si O O O O Si O Si O Si O O O O O O Si O O O Si O Si O Si Si O Si O Si Si O O Si O O O O O O O Si O Si O O O O O O O O O Hf Hf Hf O O O Hf O Hf O Hf O Hf Hf Hf O O O Hf O O Hf Hf O O Hf Hf O O O Hf O O Hf O O Hf O O O O O Hf Hf O O Hf O O Hf O O Hf Hf O O O O O O O O O O O Hf O O O O Th Th O O Th Ba O Th O O O O O Th O O Th O O Ba O", "tags": "0001100000110101011101100110010111110111010011111000110111100100101010101212122222122221221121121121212111221112112121221122122221112112112111221111111111111111111111", "positions_angstrom": [[0.76, 0.581, 6.073], [4.452, 4.374, 8.239], [8.65, 3.185, 6.962], [2.355, 8.613, 13.2], [9.718, 4.963, 10.71], [4.683, 7.5, 6.772], [5.706, 1.906, 6.165], [0.191, 9.733, 6.78], [2.17, 0.05, 5.42], [8.631, 1.666, 6.373], [6.004, 8.516, 10.059], [4.559, 7.797, 10.52], [9.533, 9.768, 7.922], [8.871, 3.951, 15.729], [4.379, 6.017, 6.159], [3.163, 9.74, 12.264], [1.183, 1.844, 6.998], [1.593, 0.805, 10.971], [3.972, 3.513, 10.601], [9.037, 1.378, 12.751], [5.341, 3.475, 5.901], [5.758, 9.864, 9.178], [7.489, 4.04, 12.623], [3.704, 10.429, 7.675], [3.813, 7.754, 8.128], [5.959, 9.323, 13.926], [10.152, 6.601, 10.579], [9.352, 4.511, 7.566], [2.787, 3.875, 6.262], [4.358, 3.334, 12.163], [4.206, 8.718, 5.782], [7.306, 4.397, 15.587], [10.354, 10.142, 9.232], [8.182, 4.908, 11.422], [0.282, 4.271, 11.627], [7.704, 0.425, 12.849], [7.197, 1.58, 5.622], [6.75, 8.817, 11.464], [3.297, 4.25, 9.377], [6.293, 3.104, 15.553], [8.646, 0.603, 7.615], [6.016, 3.454, 12.203], [1.56, 3.396, 7.209], [2.054, 3.38, 8.755], [3.283, 7.338, 9.58], [3.747, 1.797, 12.488], [0.726, 7.721, 11.009], [3.128, 0.673, 11.456], [1.869, 8.073, 9.879], [7.62, 7.162, 7.921], [9.89, 1.242, 5.38], [4.726, 0.668, 8.705], [7.208, 9.371, 12.925], [3.726, 4.481, 13.038], [8.622, 8.436, 7.918], [0.161, 0.092, 10.731], [6.916, 7.293, 9.407], [4.003, 0.92, 10.104], [3.367, 7.881, 14.184], [9.582, 4.357, 9.162], [0.354, 4.46, 6.93], [0.044, 9.134, 11.464], [4.675, 0.869, 5.446], [4.265, 4.461, 6.614], [9.554, 1.139, 11.233], [3.661, 10.243, 6.05], [2.926, 5.776, 9.784], [8.454, 5.859, 7.337], [1.649, 7.374, 12.334], [5.608, 1.663, 7.782], [8.493, 2.855, 13.019], [6.298, 7.531, 7.034], [2.521, 7.24, 18.5], [6.914, 1.874, 24.446], [7.979, 5.284, 20.397], [5.476, 1.873, 22.92], [6.509, 1.819, 19.288], [10.732, 5.369, 22.916], [6.588, 10.622, 22.633], [9.359, 5.368, 24.384], [4.062, 7.129, 22.441], [10.726, 1.873, 22.917], [2.656, 8.85, 20.476], [5.474, 8.875, 22.926], [4.06, 10.626, 22.438], [8.062, 10.622, 24.018], [9.321, 3.613, 22.433], [3.753, 7.157, 20.288], [8.064, 7.121, 24.018], [8.065, 3.618, 24.016], [2.705, 1.988, 20.586], [10.26, 8.943, 16.381], [4.103, 8.878, 24.398], [1.46, 5.356, 18.568], [5.738, 8.96, 16.891], [9.314, 7.123, 22.434], [3.673, 10.622, 20.336], [6.205, 8.855, 18.887], [1.662, 8.874, 24.445], [10.478, 5.314, 20.796], [2.812, 7.123, 24.023], [9.195, 3.65, 20.295], [6.597, 3.622, 22.625], [10.551, 1.938, 20.773], [10.079, 0.597, 18.665], [3.912, 3.66, 20.28], [1.348, 3.621, 22.625], [6.92, 5.369, 24.446], [1.326, 1.982, 19.064], [2.523, 9.318, 16.564], [5.298, 3.601, 18.712], [2.813, 3.621, 24.019], [7.871, 3.43, 18.672], [10.094, 8.868, 20.564], [1.341, 7.123, 22.632], [2.668, 3.479, 18.494], [1.339, 10.624, 22.632], [9.267, 6.932, 20.262], [2.809, 10.624, 24.022], [9.355, 8.873, 24.389], [0.909, 1.67, 16.859], [9.709, 9.569, 14.67], [4.104, 1.874, 24.394], [4.07, 3.62, 22.437], [6.599, 5.387, 18.916], [6.589, 7.124, 22.635], [1.668, 5.37, 24.445], [10.726, 8.874, 22.918], [5.48, 5.37, 22.922], [4.177, 1.356, 16.08], [7.991, 1.947, 20.662], [10.447, 6.784, 18.644], [9.311, 10.624, 22.431], [5.251, 5.353, 20.711], [5.222, 8.74, 20.703], [6.915, 8.872, 24.448], [5.194, 1.953, 20.834], [7.507, 10.169, 19.601], [1.662, 1.876, 24.447], [2.286, 0.266, 18.817], [9.165, 0.262, 20.402], [10.527, 3.652, 18.659], [4.108, 5.372, 24.39], [9.354, 1.868, 24.391], [7.27, 4.98, 13.974], [3.835, 7.47, 16.52], [6.151, 0.384, 15.689], [8.434, 0.365, 15.519], [7.128, 1.207, 17.485], [2.175, 0.812, 15.322], [5.284, 6.573, 13.096], [2.428, 2.973, 15.012], [9.163, 2.144, 16.954], [5.075, 6.959, 18.639], [8.437, 8.502, 13.55], [5.068, 10.71, 18.919], [10.211, 0.972, 13.793], [7.614, 7.37, 19.122], [4.024, 3.75, 16.34], [2.25, 5.433, 16.726], [2.69, 5.363, 20.236], [0.974, 8.977, 18.302], [6.914, 5.341, 16.86], [1.208, 9.398, 14.002], [1.208, 4.859, 13.856], [4.641, 5.715, 15.481]]}, "run_times": ["melt and quench of 2 cells with the learned potential PET-MAD, 64 runs (166 atoms): 2,287 to 4,981 s each on 4 vCPUs (AMD EPYC, Intel Xeon).", "r²SCAN relaxation, 128 runs (166 atoms): 161 to 1,592 s each on 16 vCPUs (AMD EPYC, Intel Xeon).", "HSE06 single point, 4 runs (166 atoms): 442 to 631 s each on 16 vCPUs (AMD EPYC)."]}